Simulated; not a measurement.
{"formula": "NiCu4Sn", "space_group": "Pmmn", "property": "orbital make-up of the electronic states", "method": {"name": "r²SCAN, with Löwdin's projections of the states", "program": "our DFT code", "known_error": "In our tests on 61 crystals, our DFT code and VASP agreed within 0.05 eV on a centre and 1 point on a share nine times in ten, but another choice of orbitals often changes a share by 10 to 60% of itself, and typically moves a centre by 0.1 eV, or by 0.3 for an early metal's d and 0.7 for a metal's p."}, "notes": ["Our DFT code projects the states on free atoms' orbitals, made orthogonal by Löwdin's method, and our own script averages over energy, so counts and shares are approximate.", "A shell's centre is the mean energy of the middle 80% of its filled states, over all its element's atoms, and its marks are the means around their 10% and 90% points. Its count includes its share of the bonds, so a formally empty shell has one too.", "Energies are from the Fermi level, and states are counted down to −12 eV, or −17 for Sn 5s and Sn 5p. A shell may have gaps between its marks, so its centre is a mean and needn't be a level. Weight in a distant band can pull a mark far out, and the centre too.", "Densities of states are of both spins, and are converged to about 5%, except beside narrow peaks and in dips. Those at the Fermi level are averaged over about 0.1 eV, so beside a steep edge they take in its tail.", "The rest of the states lies in shells that aren't named, such as most elements' outer s, or in no orbital, as between the atoms. Most metals' empty p shells aren't projected on, so their neighbours' counts and shares take in part of that weight.", "These states are calculated without spin–orbit coupling, which would split Sn 5p."], "values": {"filled_shells": {"Ni 3d": {"electrons_per_atom": 9.0, "centre_eV": -1.53, "lower_mark_eV": -3.5, "upper_mark_eV": -0.6}, "Cu 3d": {"electrons_per_atom": 9.8, "centre_eV": -3.27, "lower_mark_eV": -4.5, "upper_mark_eV": -2.0}, "Sn 5s": {"electrons_per_atom": 1.5, "centre_eV": -8.44, "lower_mark_eV": -10.7, "upper_mark_eV": -2.0}, "Sn 5p": {"electrons_per_atom": 3.3, "centre_eV": -4.41, "lower_mark_eV": -7.1, "upper_mark_eV": -0.8}}, "states_at_the_fermi_level_per_eV_per_atom": 0.43, "mean_states_per_eV_per_atom_in_ranges_from_the_fermi_level": {"−1.5 to 0 eV": 0.98, "−0.3 to 0 eV": 0.46, "0 to 0.3 eV": 0.37, "0 to 1.5 eV": 0.28}, "shares_at_the_fermi_level_percent": {"Ni 3d": 31, "Sn 5p": 21, "Cu 3d": 19, "Sn 5s": 3, "the rest": 26}, "states_at_the_fermi_level_per_eV_per_atom_of_its_element": {"Ni 3d": 0.8, "Cu 3d": 0.12, "Sn 5s": 0.086, "Sn 5p": 0.54}}, "structure": {"origin_choice": 2, "cell": {"a": 3.795, "b": 7.841, "c": 5.186}, "sites": [["Ni", "2a", 0.25, 0.25, 0.1193], ["Cu", "4e", 0.25, 0.5777, 0.1155], ["Cu", "4e", 0.25, 0.5849, 0.6436], ["Sn", "2a", 0.25, 0.25, 0.6205]], "relaxed_in": "r²SCAN", "starting_structure": "a calculated one from the Alexandria database"}, "ground_state": {"method": "r²SCAN", "program": "our DFT code", "energy_above_hull_meV_per_atom": 107, "magnetic_order": "none"}, "notes_on_the_results": {"notes": ["Within 1.5 eV of the Fermi level the density of states, per eV and atom and averaged over about 0.1 eV, is highest (1.99) at −1.35 eV. It stays above half of that from −1.68 to −0.73 eV, which reaches beyond those 1.5 eV. Within 1.5 eV of the Fermi level it is lowest (0.23) at +1.35 eV."]}, "run_times": {"this_property": ["Our DFT code, r²SCAN single point with density of states (12 atoms, 315 k-points, 1,989-point k-mesh for the density of states): 55 s on 16 vCPUs (Intel Xeon)."]}}